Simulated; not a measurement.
{"formula": "Ta2C", "space_group": "Pnma", "property": "Raman spectrum", "method": {"name": "harmonic modes at Γ, from force constants by perturbation theory in r²SCAN", "program": "The DFT code, with our own scripts for the modes and their symmetries", "known_error": "In our tests on 8 metals, half of 23 measured Raman lines were met within 2.1%, but three were 13 to 15% off."}, "notes": ["Only a few kinds of bond are examined in naming a mode's motion, so it may also stretch others.", "The lines' areas aren't calculated.", "The k-points can move a metal's low modes far: in our tests a denser mesh raised one by half in one metal, and made a large imaginary one real in another.", "The values leave out spin–orbit coupling."], "caution": "Some of these results are doubtful; see the notes after them.", "values": {"lines_allowed_by_symmetry": 18, "strongest_line_cm-1": null, "strongest_line_percent_of_area": null, "strongest_line_efficiency_1e-9_per_cm_per_sr": null, "total_efficiency_1e-9_per_cm_per_sr": null, "lines": [{"frequency_cm-1": 92, "symmetry": "Ag", "kinetic_energy_and_motion": "Ta 98%"}, {"frequency_cm-1": 98, "symmetry": "B3g", "kinetic_energy_and_motion": "Ta 98%"}, {"frequency_cm-1": 132, "symmetry": "B1g", "kinetic_energy_and_motion": "Ta 100%"}, {"frequency_cm-1": 140, "symmetry": "B1g", "kinetic_energy_and_motion": "Ta 99%"}, {"frequency_cm-1": 141, "symmetry": "B3g", "kinetic_energy_and_motion": "Ta 100%"}, {"frequency_cm-1": 148, "symmetry": "B2g", "kinetic_energy_and_motion": "Ta 100%"}, {"frequency_cm-1": 149, "symmetry": "Ag", "kinetic_energy_and_motion": "Ta 100%"}, {"frequency_cm-1": 160, "symmetry": "B2g", "kinetic_energy_and_motion": "Ta 99%"}, {"frequency_cm-1": 176, "symmetry": "B2g", "kinetic_energy_and_motion": "Ta 99%"}, {"frequency_cm-1": 189, "symmetry": "Ag", "kinetic_energy_and_motion": "Ta 99%"}, {"frequency_cm-1": 209, "symmetry": "Ag", "kinetic_energy_and_motion": "Ta 99%"}, {"frequency_cm-1": 222, "symmetry": "B2g", "kinetic_energy_and_motion": "Ta 100%"}, {"frequency_cm-1": 602, "symmetry": "Ag", "kinetic_energy_and_motion": "C 97%; stretches Ta–C"}, {"frequency_cm-1": 612, "symmetry": "B2g", "kinetic_energy_and_motion": "C 99%; stretches Ta–C"}, {"frequency_cm-1": 652, "symmetry": "B2g", "kinetic_energy_and_motion": "C 98%; stretches Ta–C"}, {"frequency_cm-1": 670, "symmetry": "Ag", "kinetic_energy_and_motion": "C 99%; stretches Ta–C"}, {"frequency_cm-1": 684, "symmetry": "B1g", "kinetic_energy_and_motion": "C 99%; stretches Ta–C"}, {"frequency_cm-1": 700, "symmetry": "B3g", "kinetic_energy_and_motion": "C 98%; stretches Ta–C"}], "optical_modes_by_where_symmetry_allows_them": {"Raman": "6Ag + 3B1g + 6B2g + 3B3g", "infrared": "5B1u + 2B2u + 5B3u", "neither Raman nor infrared": "3Au"}}, "structure": {"cell": {"a": 10.912, "b": 3.072, "c": 4.934}, "sites": [["Ta", "4c", 0.0456, 0.25, 0.2501], ["Ta", "4c", 0.2043, 0.25, 0.7357], ["C", "4c", 0.3772, 0.25, 0.4908]], "relaxed_in": "r²SCAN", "starting_structure": "a calculated one from the Alexandria database"}, "ground_state": {"method": "r²SCAN", "program": "dft", "energy_above_hull_meV_per_atom": 10, "magnetic_order": "none"}, "notes_on_the_results": {"notes": ["In r²SCAN the crystal has no gap, so any laser would be in resonance.", "A separate calculation of its harmonic spectrum, by frozen waves, found no imaginary mode at its own wavevectors.", "The remaining notes are on the crystal's structure and ground state.", "The crystal lies 10 meV per atom above another structure of this formula, a measured one (COD 8101059) in space group P-3m1."]}, "run_times": {"this_property": ["r²SCAN DFPT Γ-point phonons with their ground state (12 atoms, 560 k-points): 10 min on 16 vCPUs (AMD EPYC)."]}}